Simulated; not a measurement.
{"formula": "SrZnGe", "space_group": "P6_3/mmc", "property": "relaxed structure and formation energy", "method": {"name": "r²SCAN", "program": "dft", "known_error": "On alloys and other crystals with few anions or none in our tests, it missed measured formation enthalpies by 0.05 eV per atom and volumes by 1.5% on average. Its competing phases and elements may have used one too. Put on one zero, their energies agreed within 0.13 meV per atom in nine of ten, but about one magnetic run in fifty ended in another state."}, "notes": ["A learned potential took the relaxation's first steps, and DFT finished it. No distortion of lower symmetry was looked for, except any that an order of spins or orbitals brings, so the crystal may be unstable against one.", "The hull is built from a list of measured and predicted phases of these elements, in the same method. Most of those were relaxed by a learned potential and then loosely by DFT, which in a few left the potential's cell as it was.", "The states at the Fermi level are averaged over about 0.1 eV."], "values": {"formation_energy_eV_per_atom": -0.631, "energy_above_hull_meV_per_atom": 0, "cohesive_energy_eV_per_atom": 3.01, "band_gap_eV": 0.0, "states_at_fermi_level_per_eV_per_atom": 0.14, "unenhanced_sommerfeld_coefficient_mJ_per_K2_per_mol_of_atoms": 0.32, "density_g_per_cm3": 5.11, "volume_Å3_per_atom": 24.44, "magnetic_order": "none", "dimensions_of_bonding": 3, "is_polar": false, "nearest_neighbours_Å": {"Zn–Ge": 2.51, "Sr–Zn": 3.37}, "neighbours": {"Sr": "6 Zn at 3.37 Å and 6 Ge at 3.37 Å", "Zn": "3 Ge at 2.51 Å and 6 Sr at 3.37 Å", "Ge": "3 Zn at 2.51 Å and 6 Sr at 3.37 Å"}, "lowest_mixture_of_other_formulas": [{"formula": "Sr3Zn2Ge4", "space_group": "C2/m", "share_of_atoms": 0.5, "formation_energy_eV_per_atom": -0.615, "structure_is_from": "Alexandria"}, {"formula": "Sr3Zn4Ge2", "space_group": "C2/m", "share_of_atoms": 0.5, "formation_energy_eV_per_atom": -0.481, "structure_is_from": "Alexandria"}], "energy_above_that_mixture_meV_per_atom": -82}, "structure": {"cell": {"a": 4.339, "c": 8.992}, "sites": [["Sr", "2a", 0, 0, 0], ["Zn", "2c", "1/3", "2/3", 0.25], ["Ge", "2d", "1/3", "2/3", 0.75]], "relaxed_in": "r²SCAN", "before_relaxation": {"source": "a calculated one from the Open Quantum Materials Database", "space_group": "P6_3/mmc", "cell": {"a": 4.371, "c": 9.01}, "sites": [["Sr", "2a", 0, 0, 0], ["Zn", "2c", "1/3", "2/3", 0.25], ["Ge", "2d", "1/3", "2/3", 0.75]]}}, "notes_on_the_results": {"notes": ["The formation energy is relative to fcc Sr (ferromagnetic in r²SCAN, unlike the real metal; the moments lower it by about 8 meV per atom), hcp Zn and diamond Ge.", "Learned potentials relaxed some other structures of this formula and put them higher, and DFT didn't calculate them, so one may still be lower. The nearest are in space groups P-6m2 and Pnma, and are estimated to lie about 30 and 75 meV per atom higher.", "The relaxed crystal is itself among the listed phases, one built by analogy with a form of SrZnSi.", "No lower state came from starting with parallel spins.", "It has no gap, as the valence and conduction bands overlap, by at least 0.41 eV."]}, "run_times": {"relaxation_and_ground_state": ["r²SCAN single point, 5 runs (6 atoms): from 8 s (256 k-points, light settings) to 13 s (864 k-points) on 4 vCPUs (AMD EPYC), summing to 54 s.", "r²SCAN relaxation (6 atoms, 405 k-points, 5 steps): 18 s on 4 vCPUs (AMD EPYC).", "r²SCAN single point with band energies, 2 runs (6 atoms, 405 k-points): 10 s (bands at 12 k-points) and 21 s (bands at 147 k-points) on 4 vCPUs (AMD EPYC).", "r²SCAN single point with band energies (6 atoms, 405 k-points, bands at 428 k-points): 12 s on 16 vCPUs (AMD EPYC).", "Together these used 10 vCPU-minutes."]}}